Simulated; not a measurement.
{"formula": "Sr2Pd4GaSi3", "space_group": "P-4m2", "property": "orbital make-up of the electronic states", "method": {"name": "r²SCAN, with Löwdin's projections of the states", "program": "our DFT code", "known_error": "In our tests on 61 crystals, our DFT code and VASP agreed within 0.05 eV on a centre and 1 point on a share nine times in ten, but another choice of orbitals often changes a share by 10 to 60% of itself, and typically moves a centre by 0.1 eV, or by 0.3 for an early metal's d and 0.7 for a metal's p."}, "notes": ["Our DFT code projects the states on free atoms' orbitals, made orthogonal by Löwdin's method, and our own script averages over energy, so counts and shares are approximate.", "A shell's centre is the mean energy of the middle 80% of its filled states, over all its element's atoms, and its marks are the means around their 10% and 90% points. Its count includes its share of the bonds, so a formally empty shell has one too.", "Energies are from the Fermi level, and states are counted down to −12 eV, or −17 for Ga 4s, Ga 4p and Si 3p. A shell may have gaps between its marks, so its centre is a mean and needn't be a level. Weight in a distant band can pull a mark far out, and the centre too.", "Densities of states are of both spins, and are converged to about 5%, except beside narrow peaks and in dips. Those at the Fermi level are averaged over about 0.1 eV, so beside a steep edge they take in its tail.", "The rest of the states lies in shells that aren't named, such as most elements' outer s, or in no orbital, as between the atoms. Most metals' empty p shells aren't projected on, so their neighbours' counts and shares take in part of that weight.", "The empty d shell of Sr is projected on for the shares, and not for the counts.", "The d shell of Sr is wide enough to take in part of the neighbours' states, so its weight at the Fermi level can be too high."], "values": {"filled_shells": {"Pd 4d": {"electrons_per_atom": 9.3, "centre_eV": -3.77, "lower_mark_eV": -5.2, "upper_mark_eV": -2.2}, "Ga 4s": {"electrons_per_atom": 1.3, "centre_eV": -6.42, "lower_mark_eV": -9.0, "upper_mark_eV": -1.5}, "Ga 4p": {"electrons_per_atom": 2.2, "centre_eV": -2.99, "lower_mark_eV": -7.3, "upper_mark_eV": -0.3}, "Si 3p": {"electrons_per_atom": 3.0, "centre_eV": -3.07, "lower_mark_eV": -5.4, "upper_mark_eV": -0.4}}, "states_at_the_fermi_level_per_eV_per_atom": 0.49, "mean_states_per_eV_per_atom_in_ranges_from_the_fermi_level": {"−1.5 to 0 eV": 0.47, "−0.3 to 0 eV": 0.54, "0 to 0.3 eV": 0.46, "0 to 1.5 eV": 0.4}, "shares_at_the_fermi_level_percent": {"Si 3p": 35, "Pd 4d": 22, "Sr 4d": 20, "Ga 4p": 11, "Ga 4s": 1, "the rest": 11}, "states_at_the_fermi_level_per_eV_per_atom_of_its_element": {"Sr 4d": 0.49, "Pd 4d": 0.26, "Ga 4s": 0.045, "Ga 4p": 0.54, "Si 3p": 0.57}}, "structure": {"cell": {"a": 4.334, "c": 10.015}, "sites": [["Sr", "2g", 0, 0.5, 0.2508], ["Pd", "1a", 0, 0, 0], ["Pd", "1b", 0.5, 0.5, 0], ["Pd", "2g", 0, 0.5, 0.6314], ["Ga", "1c", 0.5, 0.5, 0.5], ["Si", "1d", 0, 0, 0.5], ["Si", "2g", 0, 0.5, 0.8798]], "relaxed_in": "r²SCAN", "starting_structure": "a calculated one from the Alexandria database"}, "ground_state": {"method": "r²SCAN", "program": "our DFT code", "energy_above_hull_meV_per_atom": 20, "magnetic_order": "none"}, "notes_on_the_results": {"notes": ["Within 1.5 eV of the Fermi level the density of states, per eV and atom and averaged over about 0.1 eV, is highest (0.56) at −0.70 eV. Within 1.5 eV of the Fermi level it is lowest (0.33) at +1.20 eV."]}, "run_times": {"this_property": ["Our DFT code, r²SCAN single point with density of states, 2 runs (10 atoms, 256 k-points, 1,575-point k-mesh for the density of states): 26 to 27 s each on 16 vCPUs (AMD EPYC).", "Of these, the runs added for the analysis of the shells (methods run: r²SCAN) used 6.9 vCPU-minutes.", "Of these, the runs added for the analysis of the Fermi level (methods run: r²SCAN) used 7.2 vCPU-minutes.", "A calculation may also rest on runs that weren't added for it."]}}